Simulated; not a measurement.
{"pair": "Hf–Pt", "atomic_numbers": [72, 78], "series": ["Short-range repulsion between Hf and another atom", "Short-range repulsion between Pt and another atom"], "about": "The energy of two neutral atoms as they're pushed together, over that of the separate atoms in the same method. It sets how an ion scatters and slows in plasma etching, sputtering and implantation. Each value is that of the lowest electronic state found with the nuclei at rest. A real collision can be too fast to stay in that state, and can eject electrons, and in a solid the neighbours change the last few eV.", "method": "All-electron calculations in PySCF, spin-unrestricted, with scalar relativity (spin-free X2C), Gaussian nuclei, density fitting and no spin–orbit coupling. The basis is Dyall's uncontracted all-electron triple-zeta one, to which we added even-tempered diffuse functions, and d and f functions in its gaps. It has no counterpoise correction. Of the functionals, r²SCAN is the main one, and only ωB97M-V has a term for dispersion.", "search": "At each distance r²SCAN searched the spins and the numbers of filled σ, π, δ and φ orbitals, in the like double-zeta basis, with real orbitals and the symmetry C2v. It moved one electron at a time, tried the neighbouring distances' configurations and orbitals, and tried opposite spins on the two atoms. The other methods ranked up to twelve of its configurations within 2 eV of its lowest, in that basis. Its own lowest few and each of theirs were then run in the triple-zeta basis, where each method gives its lowest. They all start from r²SCAN's orbitals, so they can miss a state that it puts higher or lacks, as where Hartree–Fock would part the two spins further, or slide into another of the same symmetry. No solution's stability was tested, so one may be a saddle point, and too high. For each free atom, up to eight within 2 eV were run in every method. A d-block atom was also run from every high-spin filling of its s and d orbitals, and of their hybrids. Under about 100 eV, Hartree–Fock then made a like search of its own for the pair, and gives the lower of its two results. MP2 and CCSD(T) weren't run on that search's states.", "correlated_methods": "CCSD(T) is unrestricted MP2 in the triple-zeta basis, plus the difference between CCSD(T) and MP2 in the double-zeta one, without its highest empty orbitals. For the pair it's the lowest over the configurations that are lowest in r²SCAN, ωB97M-V or MP2. A run with an amplitude over 0.6 has broken down, and isn't counted, for the pair or for an atom. CCSD(T) also needs the same Hartree–Fock determinant in both bases. So under 100 eV it isn't given where a jump in the difference between their MP2 correlation energies suggests otherwise, as at about 0.2% of points. MP2 and CCSD(T) correlate the outer 34 of the 150 electrons, and are given only at distances where a gap still lies between those and the rest. In MP2 tests of four heavy pairs that freeze shallow shells, that raised the repulsion by up to 4% at 20 to 110 eV, and by up to 16% at a few eV.", "formulas": "ZBL, Kr–C and Molière aren't calculations of this pair. They're the general screened Coulomb formulas that simulators of sputtering and implantation use, with the last two on Firsov's screening length, as in SDTrimSP's manual (Mutzke et al., report IPP 2019-02).", "numerical_checks": "A sample of 89 pairs was searched again, about twice as widely. Atoms with open d shells are the hardest to search, and there is one such atom in 39 of those pairs, and two in 14. Of the sample's 1845 distances, the second search was over 0.05 eV lower at 5 (at worst by 0.08 eV, for Mg–La at 2.2 Å, or 4% of its energy of 2.11 eV), and the first at 4 (at worst by 0.12 eV, for Br–Zr at 2 Å, or 7.1% of its energy of -1.67 eV). At 24 test geometries of 12 pairs, a much finer grid, exact integrals on the same density, and dropping fewer nearly dependent functions each moved r²SCAN's repulsion by at most 0.004 eV, and at most 0.7%.", "lab_check": "This sort of pair hasn't been checked against measurements, which we have only for pairs of noble gases. Pairs of noble gases missed our check against 26 curves of 14 pairs, which were fitted to the scattering of fast beams between 1954 and 1974, and mostly come from one review (Leonas, Sov. Phys. Usp. 15, 266 (1973)). At the middles of those curves, from 0.4 to 78 eV, r²SCAN's closest approach is off by a mean 5.4% (the mark was 5%, the signed mean is +3.7% and the worst 13%), CCSD(T)'s by 5.4% and the ZBL formula's by 9.7%. In its changes between pairs, of a mean 0.61 Å, r²SCAN is off by 21% (the mark was a third), with the right sign in 219 of the 222 over 0.1 Å.", "doubts": ["All the methods lack spin–orbit coupling, which is strong in Hf and Pt. In rough tests of six pairs with W, Pt, Pb or Bi (smeared r²SCAN without spin, in the double-zeta basis), it raised the repulsion by 8 to 48% at 2 to 5 eV, and moved it by up to 5% near 35 eV, and by at most 0.6% over 200 eV. So the last few eV are probably too low, and the free atom's spin needn't be the real one's.", "Some of these results are doubtful; see the notes after them."], "free_atoms_in_r²SCAN": {"Hf": {"spin": 2, "highest_filled_level_eV": -3.78}, "Pt": {"spin": 2, "highest_filled_level_eV": -5.54}}, "energies_eV": [{"distance_Å": 0.45, "r²SCAN": 7426.2, "LDA": 7409.1, "PBE0": 7421.4, "ωB97M-V": 7425.6, "Hartree–Fock": 7428.0, "ZBL": 8707.0, "Kr–C": 7164.9, "Molière": 9185.2}, {"distance_Å": 0.5, "r²SCAN": 5222.8, "LDA": 5208.8, "PBE0": 5219.0, "ωB97M-V": 5222.2, "Hartree–Fock": 5222.8, "ZBL": 6237.3, "Kr–C": 5050.1, "Molière": 6656.9}, {"distance_Å": 0.6, "r²SCAN": 2637.6, "LDA": 2628.4, "PBE0": 2635.3, "ωB97M-V": 2637.6, "Hartree–Fock": 2635.4, "ZBL": 3374.7, "Kr–C": 2646.9, "Molière": 3607.0}, {"distance_Å": 0.7, "r²SCAN": 1432.0, "LDA": 1425.6, "PBE0": 1430.9, "ωB97M-V": 1432.8, "Hartree–Fock": 1431.0, "ZBL": 1925.5, "Kr–C": 1462.3, "Molière": 2013.0}, {"distance_Å": 0.8, "r²SCAN": 811.9, "LDA": 806.9, "PBE0": 811.5, "ωB97M-V": 813.0, "Hartree–Fock": 813.1, "ZBL": 1143.5, "Kr–C": 838.0, "Molière": 1147.2}, {"distance_Å": 0.9, "r²SCAN": 472.6, "LDA": 468.7, "PBE0": 472.7, "ωB97M-V": 473.9, "Hartree–Fock": 475.1, "MP2": 471.4, "CCSD(T)": 473.3, "ZBL": 701.5, "Kr–C": 492.8, "Molière": 664.3}, {"distance_Å": 1.0, "r²SCAN": 281.3, "LDA": 278.2, "PBE0": 281.7, "ωB97M-V": 282.6, "Hartree–Fock": 284.4, "MP2": 279.9, "CCSD(T)": 282.0, "ZBL": 442.4, "Kr–C": 295.3, "Molière": 389.4}, {"distance_Å": 1.1, "r²SCAN": 169.8, "LDA": 167.2, "PBE0": 170.4, "ωB97M-V": 171.2, "Hartree–Fock": 173.4, "MP2": 168.5, "CCSD(T)": 170.5, "ZBL": 285.9, "Kr–C": 179.4, "Molière": 230.6}, {"distance_Å": 1.2, "r²SCAN": 103.0, "LDA": 100.6, "PBE0": 103.6, "ωB97M-V": 104.3, "Hartree–Fock": 106.8, "MP2": 101.2, "CCSD(T)": 103.6, "ZBL": 188.9, "Kr–C": 110.2, "Molière": 137.7}, {"distance_Å": 1.3, "r²SCAN": 61.95, "LDA": 59.59, "PBE0": 62.49, "ωB97M-V": 63.15, "Hartree–Fock": 66.0, "MP2": 60.28, "CCSD(T)": 62.5, "ZBL": 127.3, "Kr–C": 68.21, "Molière": 82.81}, {"distance_Å": 1.4, "r²SCAN": 36.33, "LDA": 33.96, "PBE0": 36.91, "ωB97M-V": 37.44, "Hartree–Fock": 40.61, "MP2": 34.7, "CCSD(T)": 36.7, "ZBL": 87.32, "Kr–C": 42.52, "Molière": 50.09}, {"distance_Å": 1.5, "r²SCAN": 20.01, "LDA": 17.7, "PBE0": 20.6, "ωB97M-V": 21.1, "Hartree–Fock": 24.78, "MP2": 18.41, "CCSD(T)": 20.31, "ZBL": 60.87, "Kr–C": 26.66, "Molière": 30.45}, {"distance_Å": 1.6, "r²SCAN": 9.686, "LDA": 7.477, "PBE0": 10.3, "ωB97M-V": 10.81, "Hartree–Fock": 14.69, "MP2": 8.082, "CCSD(T)": 9.966, "ZBL": 43.04, "Kr–C": 16.79, "Molière": 18.6}, {"distance_Å": 1.8, "r²SCAN": -0.86, "LDA": -2.871, "PBE0": -0.216, "ωB97M-V": 0.325, "Hartree–Fock": 4.166, "MP2": -2.407, "CCSD(T)": -0.645, "ZBL": 22.29, "Kr–C": 6.742, "Molière": 7.015}, {"distance_Å": 2.0, "r²SCAN": -4.747, "LDA": -6.571, "PBE0": -4.093, "ωB97M-V": -3.547, "Hartree–Fock": 0.067, "MP2": -6.142, "CCSD(T)": -4.62, "ZBL": 11.99, "Kr–C": 2.742, "Molière": 2.679}], "closest_approach": {"about": "The turning point of a head-on collision with that energy in the centre-of-mass frame, by interpolating each method's energies.", "values": [{"energy_eV": 1, "distance_Å": {"r²SCAN": 1.746, "LDA": 1.7, "PBE0": 1.763, "ωB97M-V": 1.779, "Hartree–Fock": 1.896, "MP2": 1.71, "CCSD(T)": 1.752, "ZBL": 2.878, "Kr–C": 2.227, "Molière": 2.207}, "formulas'_errors_in_%_of_r²SCAN's_distance": {"ZBL": 64.8, "Kr–C": 27.5, "Molière": 26.4}, "of_the_methods_but_Hartree–Fock": {"spread_in_%_of_r²SCAN's_distance": 4.5, "against_ZBL": "all stop the atoms closer together"}}, {"energy_eV": 3, "distance_Å": {"r²SCAN": 1.702, "LDA": 1.664, "PBE0": 1.715, "ωB97M-V": 1.727, "Hartree–Fock": 1.829, "MP2": 1.673, "CCSD(T)": 1.707, "ZBL": 2.478, "Kr–C": 1.98, "Molière": 1.976}, "formulas'_errors_in_%_of_r²SCAN's_distance": {"ZBL": 45.6, "Kr–C": 16.3, "Molière": 16.1}, "of_the_methods_but_Hartree–Fock": {"spread_in_%_of_r²SCAN's_distance": 3.7, "against_ZBL": "all stop the atoms closer together"}}, {"energy_eV": 10, "distance_Å": {"r²SCAN": 1.596, "LDA": 1.57, "PBE0": 1.604, "ωB97M-V": 1.61, "Hartree–Fock": 1.672, "MP2": 1.577, "CCSD(T)": 1.6, "ZBL": 2.06, "Kr–C": 1.713, "Molière": 1.727}, "formulas'_errors_in_%_of_r²SCAN's_distance": {"ZBL": 29.1, "Kr–C": 7.3, "Molière": 8.2}, "of_the_methods_but_Hartree–Fock": {"spread_in_%_of_r²SCAN's_distance": 2.5, "against_ZBL": "all stop the atoms closer together"}}, {"energy_eV": 30, "distance_Å": {"r²SCAN": 1.434, "LDA": 1.42, "PBE0": 1.437, "ωB97M-V": 1.44, "Hartree–Fock": 1.462, "MP2": 1.425, "CCSD(T)": 1.436, "ZBL": 1.708, "Kr–C": 1.475, "Molière": 1.503}, "formulas'_errors_in_%_of_r²SCAN's_distance": {"ZBL": 19.1, "Kr–C": 2.9, "Molière": 4.8}, "of_the_methods_but_Hartree–Fock": {"spread_in_%_of_r²SCAN's_distance": 1.4, "against_ZBL": "all stop the atoms closer together"}}, {"energy_eV": 100, "distance_Å": {"r²SCAN": 1.206, "LDA": 1.201, "PBE0": 1.207, "ωB97M-V": 1.209, "Hartree–Fock": 1.214, "MP2": 1.202, "CCSD(T)": 1.207, "ZBL": 1.363, "Kr–C": 1.22, "Molière": 1.263}, "formulas'_errors_in_%_of_r²SCAN's_distance": {"ZBL": 13.1, "Kr–C": 1.2, "Molière": 4.7}, "of_the_methods_but_Hartree–Fock": {"spread_in_%_of_r²SCAN's_distance": 0.6, "against_ZBL": "all stop the atoms closer together"}}, {"energy_eV": 300, "distance_Å": {"r²SCAN": 0.987, "LDA": 0.985, "PBE0": 0.988, "ωB97M-V": 0.988, "Hartree–Fock": 0.989, "MP2": 0.987, "CCSD(T)": 0.988, "ZBL": 1.089, "Kr–C": 0.997, "Molière": 1.05}, "formulas'_errors_in_%_of_r²SCAN's_distance": {"ZBL": 10.3, "Kr–C": 1.0, "Molière": 6.3}, "of_the_methods_but_Hartree–Fock": {"spread_in_%_of_r²SCAN's_distance": 0.3, "against_ZBL": "all stop the atoms closer together"}}, {"energy_eV": 1000, "distance_Å": {"r²SCAN": 0.763, "LDA": 0.762, "PBE0": 0.762, "ωB97M-V": 0.763, "Hartree–Fock": 0.763, "ZBL": 0.827, "Kr–C": 0.768, "Molière": 0.825}, "formulas'_errors_in_%_of_r²SCAN's_distance": {"ZBL": 8.4, "Kr–C": 0.7, "Molière": 8.2}, "of_the_methods_but_Hartree–Fock": {"spread_in_%_of_r²SCAN's_distance": 0.2, "against_ZBL": "all stop the atoms closer together"}}, {"energy_eV": 3000, "distance_Å": {"r²SCAN": 0.58, "LDA": 0.58, "PBE0": 0.58, "ωB97M-V": 0.58, "Hartree–Fock": 0.58, "ZBL": 0.62, "Kr–C": 0.58, "Molière": 0.631}, "formulas'_errors_in_%_of_r²SCAN's_distance": {"ZBL": 6.9, "Kr–C": -0.1, "Molière": 8.8}, "of_the_methods_but_Hartree–Fock": {"spread_in_%_of_r²SCAN's_distance": 0.1, "against_ZBL": "all stop the atoms closer together"}}]}, "momentum_transfer_cross_section": {"about": "The classical scattering integral of 1 − cos θ over the impact area, at that energy in the centre-of-mass frame, by our own quadrature. A calculated curve counts only where it's positive, so the pair's attraction is left out. The nuclear stopping is the energy that the moving atom loses to one at rest, integrated over the impact area, and so is that area times half its loss in a head-on collision. It's for the elements' mean masses, and leaves out electronic stopping.", "values": [{"energy_eV": 100, "area_Å²": {"r²SCAN": 5.15, "LDA": 5.1, "PBE0": 5.16, "ωB97M-V": 5.17, "Hartree–Fock": 5.22, "MP2": 5.12, "CCSD(T)": 5.16, "ZBL": 6.66, "Kr–C": 5.23, "Molière": 5.54}, "formulas'_errors_in_%_of_r²SCAN's_area": {"ZBL": 29.4, "Kr–C": 1.5, "Molière": 7.5}, "nuclear_stopping": {"Hf on Pt": {"energy_in_the_laboratory_eV": 191, "eV_Å²": {"r²SCAN": 492.0, "ZBL": 637.0}}, "Pt on Hf": {"energy_in_the_laboratory_eV": 209, "eV_Å²": {"r²SCAN": 538.0, "ZBL": 696.0}}}}, {"energy_eV": 300, "area_Å²": {"r²SCAN": 3.53, "LDA": 3.51, "PBE0": 3.53, "ωB97M-V": 3.53, "Hartree–Fock": 3.54, "MP2": 3.52, "CCSD(T)": 3.53, "ZBL": 4.31, "Kr–C": 3.57, "Molière": 3.9}, "formulas'_errors_in_%_of_r²SCAN's_area": {"ZBL": 22.2, "Kr–C": 1.1, "Molière": 10.6}, "nuclear_stopping": {"Hf on Pt": {"energy_in_the_laboratory_eV": 574, "eV_Å²": {"r²SCAN": 1010.0, "ZBL": 1240.0}}, "Pt on Hf": {"energy_in_the_laboratory_eV": 628, "eV_Å²": {"r²SCAN": 1110.0, "ZBL": 1350.0}}}}, {"energy_eV": 1000, "area_Å²": {"r²SCAN": 2.15, "LDA": 2.15, "PBE0": 2.15, "ωB97M-V": 2.16, "Hartree–Fock": 2.15, "ZBL": 2.54, "Kr–C": 2.18, "Molière": 2.48}, "formulas'_errors_in_%_of_r²SCAN's_area": {"ZBL": 18.1, "Kr–C": 1.3, "Molière": 15.3}, "nuclear_stopping": {"Hf on Pt": {"energy_in_the_laboratory_eV": 1915, "eV_Å²": {"r²SCAN": 2060.0, "ZBL": 2430.0}}, "Pt on Hf": {"energy_in_the_laboratory_eV": 2093, "eV_Å²": {"r²SCAN": 2250.0, "ZBL": 2660.0}}}}, {"energy_eV": 3000, "area_Å²": {"r²SCAN": 1.28, "LDA": 1.28, "PBE0": 1.28, "ωB97M-V": 1.28, "Hartree–Fock": 1.28, "ZBL": 1.48, "Kr–C": 1.29, "Molière": 1.51}, "formulas'_errors_in_%_of_r²SCAN's_area": {"ZBL": 15.5, "Kr–C": 0.6, "Molière": 18.3}, "nuclear_stopping": {"Hf on Pt": {"energy_in_the_laboratory_eV": 5745, "eV_Å²": {"r²SCAN": 3670.0, "ZBL": 4240.0}}, "Pt on Hf": {"energy_in_the_laboratory_eV": 6279, "eV_Å²": {"r²SCAN": 4010.0, "ZBL": 4630.0}}}}]}, "electronic_states": {"about": "In r²SCAN. The screening is the energy as a share of the bare nuclei's repulsion. The spin is the excess of electrons with one spin over those with the other, or 2S. Where S² is well over S(S + 1), the determinant mixes several spin states, and its spin needn't be the true ground state's. Other methods' spins are given where their lowest configuration's differs. A dipole is positive if the second atom's end is. The next configuration's energy is over the lowest's, and is given only where one that was run lies within 1 eV. It has to differ in its numbers of σ, π, δ or φ electrons, or of doubly filled orbitals.", "values": [{"distance_Å": 0.45, "screening": 0.0413, "electrons": "49 σ, 64 π, 29 δ, 8 φ", "spin": 2, "S²": 2.01, "highest_filled_level_eV": -3.29, "dipole_D": -1.44, "spin_in_other_methods": {"LDA": 0, "PBE0": 0, "ωB97M-V": 0, "Hartree–Fock": 0}, "next_configuration_eV": 0.38, "starts_tried": 20}, {"distance_Å": 0.5, "screening": 0.0323, "electrons": "50 σ, 64 π, 28 δ, 8 φ", "spin": 0, "S²": 0.0, "highest_filled_level_eV": -4.09, "dipole_D": -2.02, "next_configuration_eV": 0.75, "starts_tried": 18}, {"distance_Å": 0.6, "screening": 0.0196, "electrons": "52 σ, 62 π, 28 δ, 8 φ", "spin": 2, "S²": 2.07, "highest_filled_level_eV": -3.39, "dipole_D": -2.0, "next_configuration_eV": 0.05, "starts_tried": 21}, {"distance_Å": 0.7, "screening": 0.0124, "electrons": "52 σ, 62 π, 28 δ, 8 φ", "spin": 4, "S²": 6.0, "highest_filled_level_eV": -3.47, "dipole_D": 0.93, "next_configuration_eV": 0.08, "starts_tried": 23}, {"distance_Å": 0.8, "screening": 0.00803, "electrons": "52 σ, 62 π, 28 δ, 8 φ", "spin": 2, "S²": 2.26, "highest_filled_level_eV": -4.26, "dipole_D": -4.21, "spin_in_other_methods": {"Hartree–Fock": 4}, "next_configuration_eV": 0.34, "starts_tried": 18}, {"distance_Å": 0.9, "screening": 0.00526, "electrons": "52 σ, 62 π, 28 δ, 8 φ", "spin": 2, "S²": 2.06, "highest_filled_level_eV": -4.48, "dipole_D": -4.48, "next_configuration_eV": 0.72, "starts_tried": 18}, {"distance_Å": 1.0, "screening": 0.00348, "electrons": "52 σ, 62 π, 28 δ, 8 φ", "spin": 2, "S²": 2.03, "highest_filled_level_eV": -4.33, "dipole_D": -4.45, "next_configuration_eV": 0.82, "starts_tried": 18}, {"distance_Å": 1.1, "screening": 0.00231, "electrons": "52 σ, 62 π, 28 δ, 8 φ", "spin": 2, "S²": 2.02, "highest_filled_level_eV": -4.18, "dipole_D": -4.45, "next_configuration_eV": 0.52, "starts_tried": 16}, {"distance_Å": 1.2, "screening": 0.00153, "electrons": "52 σ, 62 π, 28 δ, 8 φ", "spin": 2, "S²": 2.01, "highest_filled_level_eV": -4.02, "dipole_D": -4.39, "spin_in_other_methods": {"Hartree–Fock": 4}, "next_configuration_eV": 0.18, "starts_tried": 31}, {"distance_Å": 1.3, "screening": 0.000996, "electrons": "53 σ, 61 π, 28 δ, 8 φ", "spin": 2, "S²": 2.01, "highest_filled_level_eV": -4.0, "dipole_D": -1.94, "next_configuration_eV": 0.19, "starts_tried": 31}, {"distance_Å": 1.4, "screening": 0.000629, "electrons": "53 σ, 61 π, 28 δ, 8 φ", "spin": 2, "S²": 2.01, "highest_filled_level_eV": -3.74, "dipole_D": -2.09, "spin_in_other_methods": {"LDA": 0, "ωB97M-V": 0, "CCSD(T)": 0}, "next_configuration_eV": 0.06, "starts_tried": 26}, {"distance_Å": 1.5, "screening": 0.000371, "electrons": "54 σ, 60 π, 28 δ, 8 φ", "spin": 0, "S²": 0.56, "highest_filled_level_eV": -3.79, "dipole_D": -0.07, "spin_in_other_methods": {"Hartree–Fock": 2}, "next_configuration_eV": 0.29, "starts_tried": 28}, {"distance_Å": 1.6, "screening": 0.000192, "electrons": "54 σ, 60 π, 28 δ, 8 φ", "spin": 0, "S²": 0.53, "highest_filled_level_eV": -3.85, "dipole_D": -0.48, "spin_in_other_methods": {"Hartree–Fock": 2}, "next_configuration_eV": 0.31, "starts_tried": 26}, {"distance_Å": 1.8, "screening": -1.92e-05, "electrons": "54 σ, 60 π, 28 δ, 8 φ", "spin": 0, "S²": 0.53, "highest_filled_level_eV": -4.01, "dipole_D": -1.17, "spin_in_other_methods": {"Hartree–Fock": 2}, "next_configuration_eV": 0.31, "starts_tried": 26}, {"distance_Å": 2.0, "screening": -0.000117, "electrons": "54 σ, 60 π, 28 δ, 8 φ", "spin": 0, "S²": 0.58, "highest_filled_level_eV": -4.21, "dipole_D": -1.89, "spin_in_other_methods": {"Hartree–Fock": 2}, "next_configuration_eV": 0.28, "starts_tried": 24}]}, "convergence_with_the_basis": [{"distance_Å": 0.6, "r²SCAN_eV": {"double_zeta": 2664.4, "triple_zeta": 2637.6, "quadruple_zeta": 2631.7}, "triple_over_quadruple_in_%": 0.2}, {"distance_Å": 1.0, "r²SCAN_eV": {"double_zeta": 287.6, "triple_zeta": 281.3, "quadruple_zeta": 278.2}, "triple_over_quadruple_in_%": 1.1}, {"distance_Å": 1.4, "r²SCAN_eV": {"double_zeta": 37.29, "triple_zeta": 36.33, "quadruple_zeta": 35.83}, "triple_over_quadruple_in_%": 1.4}, {"distance_Å": 1.6, "r²SCAN_eV": {"double_zeta": 9.988, "triple_zeta": 9.686, "quadruple_zeta": 9.466}, "triple_over_quadruple_in_%": 2.3}], "against_VASP": {"about": "How close VASP's PAW files can come. These are other runs than those above: r²SCAN without spin and with Fermi smearing of 0.3 eV, for the pair and its atoms, so that both codes treat spin and occupations alike. The values are free energies. VASP had its PBE-made files, a cubic box of 11 Å and the stated cutoff. Its error is against PySCF with all electrons, and includes those of its frozen cores, its overlapping spheres, its cutoff and its box, and that of PySCF's basis. The box's reached 3.5% in tests with Cs, at 3 eV. VASP's error is given as a percentage only where the all-electron repulsion is over 3 eV. A null is a run that didn't converge or finish, as VASP's may not where its spheres overlap far.", "values": [{"distance_Å": 1.2, "all_electrons_eV": 102.8, "VASP_eV": {"Hf and Pt at 400 eV": 14.08, "Hf_pv and Pt_pv at 400 eV": 100.7, "Hf_sv_GW and Pt_sv_GW at 900 eV": 117.4}, "error_in_%": {"Hf and Pt at 400 eV": -86.3, "Hf_pv and Pt_pv at 400 eV": -2.0, "Hf_sv_GW and Pt_sv_GW at 900 eV": 14.2}}, {"distance_Å": 1.3, "all_electrons_eV": 61.6, "VASP_eV": {"Hf and Pt at 400 eV": 7.369, "Hf_pv and Pt_pv at 400 eV": 61.96, "Hf_sv_GW and Pt_sv_GW at 900 eV": 71.46}, "error_in_%": {"Hf and Pt at 400 eV": -88.0, "Hf_pv and Pt_pv at 400 eV": 0.6, "Hf_sv_GW and Pt_sv_GW at 900 eV": 16.0}}, {"distance_Å": 1.4, "all_electrons_eV": 35.89, "VASP_eV": {"Hf and Pt at 400 eV": 3.081, "Hf_pv and Pt_pv at 400 eV": 36.44, "Hf_sv_GW and Pt_sv_GW at 900 eV": 41.63}, "error_in_%": {"Hf and Pt at 400 eV": -91.4, "Hf_pv and Pt_pv at 400 eV": 1.5, "Hf_sv_GW and Pt_sv_GW at 900 eV": 16.0}}, {"distance_Å": 1.5, "all_electrons_eV": 19.7, "VASP_eV": {"Hf and Pt at 400 eV": 0.015, "Hf_pv and Pt_pv at 400 eV": 19.91, "Hf_sv_GW and Pt_sv_GW at 900 eV": 22.71}, "error_in_%": {"Hf and Pt at 400 eV": -99.9, "Hf_pv and Pt_pv at 400 eV": 1.1, "Hf_sv_GW and Pt_sv_GW at 900 eV": 15.3}}, {"distance_Å": 1.6, "all_electrons_eV": 9.474, "VASP_eV": {"Hf and Pt at 400 eV": -2.094, "Hf_pv and Pt_pv at 400 eV": 9.397, "Hf_sv_GW and Pt_sv_GW at 900 eV": 10.92}, "error_in_%": {"Hf and Pt at 400 eV": -122.1, "Hf_pv and Pt_pv at 400 eV": -0.8, "Hf_sv_GW and Pt_sv_GW at 900 eV": 15.3}}, {"distance_Å": 1.8, "all_electrons_eV": -0.993, "VASP_eV": {"Hf and Pt at 400 eV": -4.731, "Hf_pv and Pt_pv at 400 eV": -1.214, "Hf_sv_GW and Pt_sv_GW at 900 eV": -0.766}}, {"distance_Å": 2.0, "all_electrons_eV": -4.846, "VASP_eV": {"Hf and Pt at 400 eV": -5.978, "Hf_pv and Pt_pv at 400 eV": -4.993, "Hf_sv_GW and Pt_sv_GW at 900 eV": -4.863}}, {"distance_Å": 2.2, "all_electrons_eV": -5.835, "VASP_eV": {"Hf and Pt at 400 eV": -6.13, "Hf_pv and Pt_pv at 400 eV": -5.904, "Hf_sv_GW and Pt_sv_GW at 900 eV": -5.851}}, {"distance_Å": 2.4, "all_electrons_eV": -5.579, "VASP_eV": {"Hf and Pt at 400 eV": -5.603, "Hf_pv and Pt_pv at 400 eV": -5.596, "Hf_sv_GW and Pt_sv_GW at 900 eV": -5.561}}]}, "notes_on_the_results": {"doubts": ["At 1.6, 1.8, 2 Å MP2 is over 1.5 eV and over 10% from CCSD(T), so its second order isn't enough there."]}, "run_times": ["a free atom's levels in PySCF, in r²SCAN and then Hartree–Fock, to choose its frozen core, 2 runs (1 atoms): 10 to 20 s each on 16 vCPUs (AMD EPYC).", "all-electron runs of a free atom in PySCF: a search of its configurations in r²SCAN, and then LDA, PBE0, ωB97M-V, Hartree–Fock, MP2 and CCSD(T), 2 runs (1 atoms): 421 to 657 s each on 16 vCPUs (AMD EPYC).", "all-electron runs of the pair at each distance in PySCF: a search of its configurations in r²SCAN, and then LDA, PBE0, ωB97M-V, Hartree–Fock, MP2 and CCSD(T) (2 atoms): 24,353 s on 32 vCPUs (AMD EPYC).", "a search of the pair's configurations, in all-electron Hartree–Fock in PySCF (2 atoms): 8,104 s on 32 vCPUs (AMD EPYC).", "all-electron runs of a free atom in PySCF, from each high-spin filling of its s and d orbitals: r²SCAN, LDA, PBE0, ωB97M-V, Hartree–Fock, MP2 and CCSD(T), 2 runs (1 atoms): 282 to 360 s each on 16 vCPUs (AMD EPYC).", "all-electron r²SCAN single points without spin in PySCF, of the pair and its atoms (2 atoms): 689 s on 16 vCPUs (AMD EPYC)."]}